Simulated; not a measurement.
{"formula": "Sc12Co5Sn", "space_group": "Immm", "property": "electric field gradients and quadrupole couplings", "method": {"name": "r²SCAN", "program": "dft", "known_error": "In our tests on 74 crystals, none a known magnet or with a U, 83 quadrupole couplings lay typically 10% from the measured ones, but small ones can be far off, and in four salts with nearly degenerate d orbitals Fe's Mössbauer splittings were mostly 1.6 to 3 times too large."}, "notes": ["The gradients are for atoms at rest. Vzz is the tensor's principal value of largest size. A coupling is the size of eQVzz/h, for the isotope's tabulated quadrupole moment Q (Stone, IAEA, INDC(NDS)-0833, 2021). A site's number counts its element's sites in the structure's order.", "Spin–orbit coupling is left out, which can move the gradients at and beside Sn. In our tests it moved some heavy elements' by next to nothing, and Bi's in Bi₂Se₃ by over half.", "The gradients are those of the magnetic state, whose order, uneven filling of the orbitals or slight distortion can give a site a gradient or an asymmetry that the structure's symmetry forbids. Where it makes a site's atoms differ, the largest is given. An NQR line leaves out the hyperfine field of that order, which would split it.", "The remaining notes are on the crystal's structure and ground state.", "r²SCAN can give a metal moments that are too large, or that the real one lacks, and can choose the wrong order."], "caution": "Some of these results are doubtful; see the notes after them.", "structure": {"cell": {"a": 8.745, "b": 8.716, "c": 9.197}, "sites": [["Sc", "8l", 0, 0.3015, 0.3118], ["Sc", "8m", 0.1996, 0, 0.2194], ["Sc", "8n", 0.1849, 0.2804, 0], ["Co", "2a", 0, 0, 0], ["Co", "4e", 0.3712, 0, 0], ["Co", "4j", 0.5, 0, 0.3832], ["Sn", "2c", 0.5, 0.5, 0]], "relaxed_in": "r²SCAN", "starting_structure": "a calculated one from the Alexandria database"}, "values": {"sites": {"Sc1": {"Vzz_1e21_V_per_m2": -0.93, "asymmetry": 0.72, "Vzz_axis": "at 77° to its shortest bond (to Co)", "isotope": "45Sc", "quadrupole_coupling_size_MHz": 4.96, "highest_NQR_line_MHz": 1.0}, "Sc2": {"Vzz_1e21_V_per_m2": 2.24, "asymmetry": 0.74, "Vzz_axis": "along b", "isotope": "45Sc", "quadrupole_coupling_size_MHz": 11.9, "highest_NQR_line_MHz": 2.4}, "Sc3": {"Vzz_1e21_V_per_m2": -3.27, "asymmetry": 0.11, "Vzz_axis": "towards a neighbouring Co", "isotope": "45Sc", "quadrupole_coupling_size_MHz": 17.4, "highest_NQR_line_MHz": 3.73}, "Co1": {"Vzz_1e21_V_per_m2": -3.41, "asymmetry": 0.45, "isotope": "59Co", "quadrupole_coupling_size_MHz": 34.6, "highest_NQR_line_MHz": 7.26}, "Co2": {"Vzz_1e21_V_per_m2": -2.79, "asymmetry": 0.87, "isotope": "59Co", "quadrupole_coupling_size_MHz": 28.4, "highest_NQR_line_MHz": 5.58}, "Co3": {"Vzz_1e21_V_per_m2": -6.41, "asymmetry": 0.87, "isotope": "59Co", "quadrupole_coupling_size_MHz": 65.1, "highest_NQR_line_MHz": 12.8}, "Sn": {"Vzz_1e21_V_per_m2": 4.41, "asymmetry": 0.93}}}, "ground_state": {"method": "r²SCAN", "program": "dft", "energy_above_hull_meV_per_atom": 0, "magnetic_order": "ferrimagnetic", "kind_of_order_is_decided_in_this_method": false}, "notes_on_the_results": {"notes": ["At Co1, Co2, Co3 and Sn, a coarser mesh of k-points may change the gradient by up to a quarter, or by 0.04 × 10²¹ V/m² where it is small.", "Where the asymmetry is near 1, Vzz's sign and axis say little.", "The remaining notes are on the crystal's structure and ground state.", "The magnetic order is undecided, since the lowest states are too close to rank with confidence."]}, "run_times": {"this_property": ["r²SCAN single point with electric field gradients, 2 runs (18 atoms, spin-polarised): 2.4 min (256 k-points) and 4.0 min (576 k-points) on 16 vCPUs (AMD EPYC)."]}}